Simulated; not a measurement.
{"formula": "Ba3CuSb2O9", "space_group": "C2/m", "property": "relaxed structure and formation energy", "method": {"name": "r²SCAN", "program": "dft", "known_error": "On oxides and halides in our tests, it missed measured formation enthalpies by 0.07 eV per atom and volumes by 1% on average. Its competing phases and elements may have used any of our builds. Put on one zero, their energies agreed within 0.13 meV per atom in nine of ten, but about one magnetic run in fifty ended in another state."}, "notes": ["A learned potential took the relaxation's first steps, and DFT finished it. No distortion of lower symmetry was looked for, except any that an order of spins or orbitals brings, so the crystal may be unstable against one.", "The values with spin–orbit coupling rest on a further run, with no atom moved and the spins started along c. All the others leave it out.", "The hull is built from a list of measured and predicted phases of these elements, in the same method. Most of those were relaxed by a learned potential and then loosely by DFT, which in a few left the potential's cell as it was.", "In our tests the cohesive energies of 22 transition metals missed by 0.4 eV per atom on average, and a compound carries its elements' errors in proportion.", "A label such as Ba1 counts that element's sites, in the structure's order.", "The formation energy is relative to bcc Ba, fcc Cu, rhombohedral Sb and O₂ molecules.", "Its gap is called direct or indirect in the zone of the magnetic cell, which is twice as large as the crystal's primitive cell and folds its bands.", "r²SCAN can choose the wrong magnetic order, or give one to a crystal that really has none."], "caution": "Some of these results are doubtful; see the notes after them.", "values": {"formation_energy_eV_per_atom": -2.168, "energy_above_hull_meV_per_atom": 7, "cohesive_energy_eV_per_atom": 4.88, "band_gap_eV": 0.33, "gap_is_direct": false, "least_direct_gap_eV": 0.36, "density_g_per_cm3": 6.99, "volume_Å3_per_atom": 13.68, "magnetic_order": "antiferromagnetic", "kind_of_order_is_decided_in_this_method": true, "net_moment_μB_per_formula_unit": 0.0, "formation_energy_with_spin_orbit_eV_per_atom": -2.163, "band_gap_with_spin_orbit_eV": 0.33, "dimensions_of_bonding": 3, "is_polar": false, "nearest_neighbours_Å": {"Sb–O": 1.94, "Cu–O": 1.97, "Ba–O": 2.82}, "neighbours": {"Ba1": "12 O (2 at 2.85, 8 at 2.87 and 2 at 2.91 Å) [BaO₁₂ cuboctahedron]", "Ba2": "12 O at 2.82 to 3.00 Å [BaO₁₂ cuboctahedron]", "Cu": "6 O (2 at 1.97 and 4 at 2.19 Å) [CuO₆ octahedron, uneven bonds, angles 87 to 93°]", "Sb": "6 O at 1.94 to 2.08 Å [SbO₆ octahedron]", "O1 and O2": "2 Sb at 2.05 to 2.08 Å (180° apart) and 4 Ba at 2.87 to 3.00 Å", "O3 and O4": "1 Sb at 1.94 to 1.97 Å, 1 Cu at 1.97 to 2.19 Å (Sb–O–Cu 174 to 177°) and 4 Ba at 2.82 to 2.98 Å"}, "shortest_distances_of_other_pairs_Å": {"Ba–Sb": 3.44, "Ba–Cu": 3.5, "Ba–Ba": 3.86, "Cu–Sb": 3.94}, "lowest_mixture_of_other_formulas": [{"formula": "Ba4Sb2O9", "space_group": "P6_3/m", "share_of_atoms": 0.667, "formation_energy_eV_per_atom": -2.485, "structure_is_by_analogy": true}, {"formula": "BaSb2O6", "space_group": "P-31m", "share_of_atoms": 0.2, "formation_energy_eV_per_atom": -2.075, "structure_is_from": "the Materials Project"}, {"formula": "CuO", "space_group": "C2/c", "share_of_atoms": 0.133, "formation_energy_eV_per_atom": -0.771, "structure_is_from": "the Materials Project"}], "energy_above_that_mixture_meV_per_atom": 7}, "structure": {"cell": {"a": 9.906, "b": 5.826, "c": 7.114, "beta": 92.2}, "sites": [["Ba", "2a", 0, 0, 0], ["Ba", "4i", 0.3355, 0, 0.3453], ["Cu", "2c", 0, 0, 0.5], ["Sb", "4i", 0.3297, 0, 0.8282], ["O", "2b", 0, 0.5, 0], ["O", "4e", 0.25, 0.25, 0], ["O", "4i", 0.1592, 0, 0.6755], ["O", "8j", 0.0933, 0.2584, 0.3222]], "relaxed_in": "r²SCAN", "before_relaxation": {"source": "a calculated one from the Alexandria database", "space_group": "P-3m1", "cell": {"a": 5.845, "c": 7.198}, "sites": [["Ba", "1a", 0, 0, 0], ["Ba", "2d", "1/3", "2/3", 0.3451], ["Cu", "1b", 0, 0, 0.5], ["Sb", "2d", "1/3", "2/3", 0.8274], ["O", "3e", 0.5, 0, 0], ["O", "6i", 0.1701, 0.8299, 0.6744]]}}, "notes_on_the_results": {"notes": ["In a separate calculation of its elastic constants at 0 K, a strain lowered the structure's energy, so it came out mechanically unstable. These values are for it undistorted.", "The crystal's relaxation began in space group P-3m1 with 15 atoms in the primitive cell, and didn't keep that symmetry.", "Through its 12 O, Ba1 shares faces with 6 Ba, 2 Cu and 6 Sb, and corners with 12 Ba. Through its 12 O, Ba2 shares faces with 6 Ba, 3 Cu and 5 Sb, and corners with 12 Ba. Through its 6 O, Cu shares faces with 8 Ba, and corners with 6 Sb. Through its 6 O, Sb shares faces with 8 Ba, and corners with 3 Cu and 3 Sb (Sb–O–Sb 180°).", "Another structure of this formula, one from the Materials Project in space group P6_3mc, lies 2 meV per atom above the crystal, which counts as a tie, and its volume is about 2% larger.", "Against the structure on which the magnetic orders were first compared, the lowest one's relaxation strains the crystal by up to 2.3% and shifts atoms by up to 0.11 Å.", "Spin–orbit coupling changes the gap by at most a third, and on average narrows the direct gaps by under a third of the least one, so the bands are taken not to be inverted by it. Its band edges weren't searched for again with spin–orbit coupling, so its gap with that may be too wide.", "Without a U, the gap in r²SCAN of a compound with moments on an open d shell can be several times too narrow."]}, "run_times": {"relaxation_and_ground_state": ["The learned potential PET-MAD, first guess at the structure, which DFT may not use (15 atoms): 9 s on 4 vCPUs (AMD EPYC).", "r²SCAN single point, 3 runs (15 atoms): from 14 s (144 k-points, light settings) to 22 s (144 k-points, spin-polarised, light settings) on 4 vCPUs (AMD EPYC), summing to 55 s.", "r²SCAN single point, 11 runs (spin-polarised): from 11 s (15 atoms, 288 k-points, light settings) to 81 s (30 atoms, 224 k-points) on 16 vCPUs (AMD EPYC), summing to 5.7 min.", "r²SCAN relaxation, 3 runs (spin-polarised): from 15 s (15 atoms, 243 k-points, 6 steps) to 59 s (30 atoms, 96 k-points, 5 steps) on 16 vCPUs (AMD EPYC), summing to 2.2 min.", "r²SCAN single point with band energies, 3 runs (30 atoms, spin-polarised): from 28 s (36 k-points, bands at 10 k-points) to 2.0 min (288 k-points, bands at 117 k-points) on 16 vCPUs (AMD EPYC), summing to 3.6 min.", "r²SCAN+SOC single point with band energies (30 atoms, 36 k-points, bands at 10 k-points): 4.3 min on 16 vCPUs (AMD EPYC).", "Together these used 4.3 vCPU-hours."]}}